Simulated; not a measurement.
{"formula": "Rb2Pd3S4", "space_group": "Fmmm", "property": "Seebeck coefficient against doping and temperature", "of": {"carriers": "electrons"}, "method": {"name": "Boltzmann equation at a constant relaxation time, on r²SCAN's bands with spin–orbit coupling", "program": "The DFT code and BoltzTraP2 26.3.1", "known_error": "In our only tests with gaps over 1 eV in r²SCAN, on three oxides and TiCoSb, whose gaps reach 2.2 eV, it fell short of all 14 measured coefficients, typically by a third."}, "notes": ["BoltzTraP2 interpolated the bands from 271 k-points that symmetry leaves distinct, and misses further points near the edges by about 1 meV.", "Each mass is that of one parabolic band with as many electrons and the same conductivity or Seebeck coefficient. Those are of the electrons alone, and count the undoped crystal's own among them.", "The values without an axis are for grains of all orientations side by side.", "While one sign of carrier conducts, the coefficient depends on how the relaxation time changes with energy, and not on its length. The second set of values has scattering in proportion to the density of states, which in doped crystals missed measurements by more, nearly always falling short, and sometimes had the wrong sign.", "The highest power factor is sought among the dopings of 10¹⁷ to 10²¹ per cm³ that give the coefficient the carriers' own sign, and leave the Fermi level within 0.5 eV of the gap.", "Doping only moves the Fermi level in the static crystal's bands, which is crude at 10²¹ per cm³. Phonon drag and polarons are left out, and whether the crystal can be so doped or so heated isn't calculated.", "The remaining notes are on the crystal's structure and ground state.", "The gap in r²SCAN is typically 20 to 30% too narrow, by our tests."], "caution": "Some of these results are doubtful; see the notes after them.", "values": {"net_doping_per_cm3": [1e+18, 1e+19, 1e+20, 1e+21], "seebeck_coefficient_microvolt_per_K": {"300 K": [-622, -425, -239, -88], "600 K": [-715, -516, -320, -131], "900 K": [-738, -552, -354, -157]}, "seebeck_coefficient_with_scattering_by_density_of_states_microvolt_per_K": {"300 K": [-530, -334, -155, -64], "600 K": [-649, -451, -259, -96], "900 K": [-696, -506, -309, -123]}, "seebeck_coefficient_by_axis_microvolt_per_K": {"a": {"300 K": [-598, -401, -215, -74], "600 K": [-695, -497, -302, -121], "900 K": [-725, -541, -343, -151]}, "b": {"300 K": [-681, -483, -291, -102], "600 K": [-744, -545, -346, -143], "900 K": [-759, -570, -371, -169]}, "c": {"300 K": [-628, -431, -246, -91], "600 K": [-718, -520, -323, -131], "900 K": [-738, -551, -353, -153]}}, "conductivity_over_relaxation_time_1e18_per_ohm_m_s": {"300 K": [0.026, 0.26, 2.6, 22], "600 K": [0.022, 0.22, 2.2, 19], "900 K": [0.018, 0.18, 1.7, 15]}, "conductivity_over_relaxation_time_by_axis_1e18_per_ohm_m_s": {"a": {"300 K": [0.041, 0.41, 3.8, 26], "600 K": [0.029, 0.29, 2.8, 22], "900 K": [0.022, 0.21, 2.1, 18]}, "b": {"300 K": [0.014, 0.14, 1.5, 19], "600 K": [0.017, 0.17, 1.7, 17], "900 K": [0.015, 0.15, 1.5, 14]}, "c": {"300 K": [0.023, 0.23, 2.3, 21], "600 K": [0.021, 0.21, 2.0, 18], "900 K": [0.017, 0.17, 1.6, 15]}}, "undoped_seebeck_coefficient_microvolt_per_K": {"900 K": -623}, "undoped_seebeck_coefficient_with_scattering_by_density_of_states_microvolt_per_K": {"900 K": -678}, "undoped_seebeck_coefficient_by_axis_microvolt_per_K": {"a": {"900 K": -558}, "b": {"900 K": -701}, "c": {"900 K": -643}}, "undoped_conductivity_over_relaxation_time_1e18_per_ohm_m_s": {"900 K": 0.0037}, "undoped_conductivity_over_relaxation_time_by_axis_1e18_per_ohm_m_s": {"a": {"900 K": 0.0046}, "b": {"900 K": 0.003}, "c": {"900 K": 0.0034}}, "undoped_carriers_of_each_sign_per_cm3": {"900 K": 1.8e+17}, "fermi_level_above_the_conduction_band_bottom_eV": {"300 K": [-0.12, -0.05, 0.01, 0.12], "600 K": [-0.3, -0.18, -0.06, 0.09], "900 K": [-0.51, -0.33, -0.15, 0.05]}, "conductivity_mass_in_electron_masses": {"300 K": [1.1, 1.1, 1.1, 1.3], "600 K": [1.3, 1.3, 1.3, 1.5], "900 K": [1.6, 1.6, 1.6, 1.8]}, "seebeck_mass_in_electron_masses": {"300 K": [2.7, 2.7, 2.9, 3.1], "600 K": [2.8, 2.8, 2.8, 2.5], "900 K": [2.4, 2.4, 2.4, 2.2]}, "highest_power_factor_over_relaxation_time_1e10_W_per_m_K2_s": {"300 K": 20, "600 K": 36, "900 K": 39}, "doping_at_that_power_factor_per_cm3": {"300 K": 5e+20, "600 K": 6e+20, "900 K": 7e+20}, "seebeck_coefficient_at_that_power_factor_microvolt_per_K": {"300 K": -136, "600 K": -174, "900 K": -190}, "gap_of_these_bands_eV": 1.35}, "structure": {"cell": {"a": 6.27, "b": 10.602, "c": 13.542}, "sites": [["Rb", "8i", 0, 0, 0.3412], ["Pd", "4a", 0, 0, 0], ["Pd", "8e", 0.25, 0.25, 0], ["S", "16m", 0, 0.168, 0.1135]], "relaxed_in": "r²SCAN", "starting_structure": "a calculated one from the Materials Project"}, "ground_state": {"method": "r²SCAN", "program": "dft", "energy_above_hull_meV_per_atom": 0, "magnetic_order": "none"}, "notes_on_the_results": {"notes": ["The undoped crystal's own electrons and holes change the coefficient by 10 μV/K or more up to 10¹⁸ per cm³ at 900 K, and the second set's often at heavier doping and lower temperature too. Those values hang on the gap, and on giving electrons and holes the same relaxation time. r²SCAN usually makes a gap too narrow. HSE06 gives these bands a gap of 2.20 eV.", "The bands have a gap of 1.35 eV, against a gap of 1.35 eV without spin–orbit coupling.", "Within 0.3 eV of their bottom, the conduction bands have minima at a point near k = (0.43, 0.01, 0.99) (2 valleys) and at a point near k = (0, 0.69, 1) (2 valleys, 0.05 eV higher). Here k is in the reciprocal axes of the conventional cell. Valleys with a barrier of under 15 meV between them count as one.", "The undoped values hang on the gap, and the coefficient above all on the assumption that electrons and holes have the same relaxation time. At 300 and 600 K the gap is too wide for the sums to give them."]}, "run_times": {"this_property": ["r²SCAN+SOC single point with band energies, 3 runs (9 atoms, 45 k-points): from 13 s (bands at 42 k-points) to 35 s (bands at 175 k-points) on 16 vCPUs (AMD EPYC), summing to 67 s.", "BoltzTraP2, band interpolation and Boltzmann transport (9 atoms, 9 bands, 271 irreducible k-points): 5 s on 4 vCPUs (Intel Xeon).", "BoltzTraP2, band interpolation and search for valleys (9 atoms, 9 bands, 271 irreducible k-points): 2 s on 4 vCPUs (Intel Xeon).", "Together these used 18 vCPU-minutes."]}}